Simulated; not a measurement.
{"formula": "V2WOs", "space_group": "Fm-3m", "property": "optical response and colour of a metal", "method": {"name": "r²SCAN", "program": "dft", "known_error": "In our tests on 21 metals, its reflectance near 633 nm missed the measured one by 4 percentage points in the median, but by 19 to 28 in copper, TiN and AuAl₂, and in an earlier test by 38 in VN."}, "notes": ["The spectrum is that of independent particles, without local fields or spin–orbit coupling. The free electrons' damping isn't calculated, but taken as 0.1 eV. The transitions between bands are smeared by 0.1 eV, and their lifetimes, which would smooth peaks and dips, are left out.", "A reflectance is a flat surface's at normal incidence, and the colour is that of its mirror reflection in daylight. They and ε are means over polarisations. The film is free-standing and has that mean ε, and the sunlight is AM1.5G. The sphere is far smaller than the wavelength, and a value for a range is a mean over photon energy.", "The lowest plasmon is taken as the first energy at which ε₁ rises through zero with an ε₂ under 2, or under 5 if that zero is sharp. The strongest peak of energy loss can lie far higher. Over 8 eV ε₁ often grazes zero, so the plasmon can be many eV wide, and another zero could have counted. Its energy hasn't been tested against measurement."], "values": {"unscreened_plasma_energy_of_free_electrons_eV": 4.49, "lowest_plasmon_eV": 14.29, "interband_onset_eV": null, "reflectance_percent": {"450 nm": 58, "550 nm": 59, "633 nm": 57, "650 nm": 57}, "permittivity_at_633_nm": {"ε1": 5.2, "ε2": 29}, "interband_ε2": {"0.5 eV": 226, "0.75 eV": 89, "1 eV": 49, "1.25 eV": 37, "1.5 eV": 33, "2 eV": 29, "3 eV": 27, "5 eV": 20}, "colour_CIELAB": {"L*": 81, "a*": -2, "b*": 1, "C*": 2}, "sunlight_absorbed_by_an_opaque_piece_percent": 36, "daylight_through_a_10_nm_film_percent": 14, "absorption_of_a_small_sphere_in_water_um2_per_um3": {"400 to 700 nm": 8.8, "700 to 1350 nm": 3.9}, "mean_interband_ε2_from_800_to_2500_nm": 74}, "structure": {"cell": {"a": 6.062}, "sites": [["V", "8c", 0.25, 0.25, 0.25], ["W", "4a", 0, 0, 0], ["Os", "4b", 0.5, 0.5, 0.5]], "relaxed_in": "r²SCAN", "starting_structure": "a calculated one from the Materials Project"}, "ground_state": {"method": "r²SCAN", "program": "dft", "energy_above_hull_meV_per_atom": 20, "magnetic_order": "none"}, "notes_on_the_results": {"notes": ["The mean ε₁ first rises through zero at 0.32 eV, but with an ε₂ of 142 that is too damped to count as a plasmon. The lowest zero that is sharp, or has little loss, is the plasmon at 14.29 eV.", "Up to 8 eV, the mean ε₂ of the transitions between bands has a local peak of 231 at 0.5 eV. It is already over 1 at 0.3 eV, the lowest energy that is looked at, so no onset is given. A clear window, in which it stays under 1 just above the plasmon, is looked for only where the plasmon lies under 5 eV.", "The absorption of a small sphere of it in water has no strong, clear peak between 0.5 and 5 eV, but rises to 26 μm² per μm³ by 5 eV. The sphere's plasmon needs ε₁ near −3.5 and a small ε₂.", "The remaining notes are on the crystal's structure and ground state.", "Spin–orbit coupling takes the ground state's density of states at the Fermi level from 0.46 to 0.36 per eV per atom."]}, "run_times": {"this_property": ["r²SCAN single point with independent-particle optics (4 atoms, 10×10×10 k-mesh, 67 bands, k·p interpolation between the k-points): 16 s on 4 vCPUs (AMD EPYC)."]}}